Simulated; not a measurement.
{"formula": "ScTeSe", "space_group": "Cmcm", "property": "surface energy and work function", "of": {"face": "(0 2 1)", "termination": "Se, with Te at 0.83 Å beneath it as cut"}, "method": {"name": "r²SCAN+rVV10 on a slab", "program": "dft", "known_error": "In our r²SCAN tests, work functions were 0.2 eV too low on average and up to 0.7 (37 faces of 16 crystals), and five elements' mean surface energies within 21% of measurement; compounds' are untested."}, "notes": ["The surface stress is rough: in our test on one face of a metal, it went from 0.8 to 1.9 N/m with the mesh and the thickness.", "The cut breaks 5.5 Sc–Se (2.72 Å) and 2.7 Te–Te (2.90 Å) bonds per nm², for the two new faces together.", "The slab is bare and stoichiometric. A learned potential (PET-OMat) chose its cut and starting positions, from which r²SCAN+rVV10 relaxed it. A reconstruction may have been missed, and no other thickness was tried.", "The values leave out spin–orbit coupling."], "caution": "Some of these results are doubtful; see the notes after them.", "values": {"surface_energy_J_per_m2": 0.39, "work_function_eV": 4.99, "tensile_surface_stress_averaged_over_directions_N_per_m": 1.0, "outer_atoms_move_out_from_slab_middle_A": {"Se": -0.11}}, "structure": {"cell": {"a": 4.023, "b": 14.558, "c": 5.429}, "sites": [["Sc", "4c", 0, 0.1854, 0.25], ["Te", "4c", 0, 0.5355, 0.25], ["Se", "4c", 0, 0.81, 0.25]], "relaxed_in": "r²SCAN+rVV10", "starting_structure": "a calculated one from the Alexandria database", "slab": {"atoms": 24, "thickness_A": 17.4, "surface_cell": {"a": 4.02, "b": 9.3, "gamma": 102.5}}}, "ground_state": {"method": "r²SCAN+rVV10", "program": "dft", "energy_above_hull_meV_per_atom": 68, "magnetic_order": "none"}, "notes_on_the_results": {"notes": ["The atoms of so soft a crystal can stay where the learned potential left them, with forces under the limit, so the outer atoms' moves are unsure."]}, "run_times": {"this_property": ["The learned potential PET-OMat, first guess at the structure, which DFT may not use (6 atoms): 14 s on 4 vCPUs (Intel Xeon).", "The learned potential PET-OMat, screening and relaxations of candidate slabs, 3 runs (at most 112 atoms): from 37 s (1 face) to 2.8 min (15 faces) on 16 vCPUs (AMD EPYC), summing to 4.5 min.", "r²SCAN+rVV10 relaxation in a fixed cell (18 atoms, 45 k-points, cell with vacuum, 8 steps): 2.7 min on 4 vCPUs (Intel Xeon 6975P-C).", "r²SCAN+rVV10 relaxation in a fixed cell (24 atoms, 36 k-points, cell with vacuum, 6 steps): 86 s on 16 vCPUs (Intel Xeon).", "r²SCAN+rVV10 single point, 4 runs: from 40 s (6 atoms, 1,260 k-points) to 2.6 min (18 atoms, 112 k-points, cell with vacuum) on 4 vCPUs, summing to 6.2 min.", "r²SCAN+rVV10 single point with band energies (18 atoms, 112 k-points, bands at 32 k-points, cell with vacuum): 55 s on 16 vCPUs (AMD EPYC).", "r²SCAN+rVV10 relaxation in a fixed cell (12 atoms, 63 k-points, cell with vacuum, 3 steps): 12 s on 16 vCPUs (AMD EPYC).", "r²SCAN+rVV10 single point, 2 runs: 10 s (12 atoms, 140 k-points, cell with vacuum) and 13 s (6 atoms, 1,260 k-points) on 16 vCPUs (AMD EPYC).", "Together these used 2.6 vCPU-hours.", "These runs were for 3 cuts of its faces together."]}}